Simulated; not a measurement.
{"conductor": "NiAl (CsCl type)", "space_group": "Pm-3m (221)", "shape": "a free-standing wire along [111]", "atoms_in_the_bare_cut's_repeat": "Al27Ni27", "nominal_diameter_nm_at_r²SCAN's_lattice": 1.27, "series": ["The wires of NiAl (CsCl type) along [111]", "Conductors' bare wires of about 1.25 nm in diameter"], "about": "The ballistic conductance counts the channels that are open along the current, with the atoms at rest. It's the most that this perfect periodic structure could pass, with ideal contacts, and isn't a resistivity: a real line conducts far less once it's longer than a mean free path, and roughness can scatter its surface's states most.", "method": "Plane-wave PAW DFT in VASP, in r²SCAN, PBEsol and RPBE, at 450 eV, with the datasets Al and Ni, about 11 Å of vacuum and no dipole correction. The structure is r²SCAN's, and in PBEsol and RPBE it's scaled evenly to that method's own bulk volume, without being relaxed again. The self-consistent run, which gives the work function, has a Gaussian smearing of 0.06 eV, and k-points that span 60 Å or more. In its fixed potential we took the bands and their slopes at 39 k-points in r²SCAN, on a mesh that is 3 times as fine near the Fermi level. Our own script then continued each level linearly across its cell of that mesh, found the chemical potential at 300 K, and averaged the number of open channels over the electrons' energies. The bulk's values are calculated likewise, along the same direction. The nominal diameter and cross-section are those of a cylinder that holds the conductor's atoms at the bulk's mean volume for an atom. The excess energy is at 0 K, over as much of the bulk crystal as its atoms make. 1 fΩ m² is 10⁻¹⁵ Ω m², and one quantum is 77.5 µS.", "structure_found_by": "Of the round cuts of about this diameter through the crystal, we took the one that breaks the fewest bonds for its girth and keeps near the formula, by a count of bonds and not by DFT. It keeps r²SCAN's bulk lattice along its axis, in the shortest repeat. PBEsol relaxed all its atoms, both as cut and from a shaken start with no symmetry. The shaken one ended no lower, to within 14 meV, so r²SCAN then relaxed the other. Longer repeats and other packings weren't searched, so it needn't be the lowest form, and a real wire might reconstruct or break up. r²SCAN's relaxation has 0.1 eV of smearing, and k-points that span 40 Å or more. With those it also tried a start with parallel moments and one with mixed signs. No moment of 0.1 μB stayed that lowers the cell by 3 meV, so the final runs start with no spin.", "tests": "Our sums gave free electrons' exact conductance within 1% in one, two and three dimensions, but they can miscount at a node or a small gap, usually upwards, unless the mesh there is very fine. Several metals' bulk conductances are within about 1% of those that a second code, our DFT code, gave by another method, and CoSi's and CuAl2's within 3%. A finer mesh moved most tested bulks' by at most about 1%. In six wires, of Cu, Ru, Mo, NiAl, CoSi and NbAs, a cutoff of 600 eV, 5 Å more vacuum or denser k-points in the self-consistent run moved r²SCAN's conductance by at most 1.3%, its excess energy by 0.2% and its work function by 0.09 eV (2%). Two other settings matter more. ", "lab_check": "The conductance hasn't been checked against measurements. The work functions missed our check, on 24 clean faces of ten elements, in films of 1.5 nm or more, against Derry, Kern and Worth's recommended values (as arXiv:1902.07811 quotes them). On average r²SCAN's were 0.28 eV (5.9%) off, PBEsol's 0.20 eV (4.2%) and RPBE's 0.41 eV (8.7%), mostly too low, where our mark was 5%. Their changes between faces were 38 to 43% off, against a mark of 35%, though about 89% had the right sign.", "results": {"r²SCAN": {"ballistic_conductance_along": {"[111]": {"in_quanta_of_2e2_over_h": 12.2, "per_area_of_the_cross_section_per_fOhm_m2": 0.743, "the_bulk's_per_fOhm_m2": 1.08, "over_the_bulk's": 0.687, "quanta_with_the_chemical_potential_shifted_by_eV": {"-0.2": 11.5, "-0.1": 11.2, "+0.1": 15.2, "+0.2": 14.9}, "conductivity_over_the_bulk's_if_all_states_had_one_lifetime": 0.469}}, "density_of_states_at_the_chemical_potential_per_eV_and_atom_of_the_conductor": 0.501, "the_bulk's_density_of_states": 0.391, "work_function_eV": 4.74, "excess_energy_eV_per_atom": 0.47, "excess_energy_per_nominal_surface_J_m2": 2.05}, "PBEsol": {"lengths_scaled_by": 1.0003, "ballistic_conductance_along": {"[111]": {"in_quanta_of_2e2_over_h": 13.2, "per_area_of_the_cross_section_per_fOhm_m2": 0.8, "the_bulk's_per_fOhm_m2": 1.08, "over_the_bulk's": 0.738, "quanta_with_the_chemical_potential_shifted_by_eV": {"-0.2": 12.7, "-0.1": 12.0, "+0.1": 15.6, "+0.2": 15.2}, "conductivity_over_the_bulk's_if_all_states_had_one_lifetime": 0.493}}, "density_of_states_at_the_chemical_potential_per_eV_and_atom_of_the_conductor": 0.565, "the_bulk's_density_of_states": 0.401, "work_function_eV": 4.73, "excess_energy_eV_per_atom": 0.475, "excess_energy_per_nominal_surface_J_m2": 2.07}, "RPBE": {"lengths_scaled_by": 1.0186, "ballistic_conductance_along": {"[111]": {"in_quanta_of_2e2_over_h": 13.5, "per_area_of_the_cross_section_per_fOhm_m2": 0.791, "the_bulk's_per_fOhm_m2": 1.05, "over_the_bulk's": 0.756, "quanta_with_the_chemical_potential_shifted_by_eV": {"-0.2": 12.6, "-0.1": 11.8, "+0.1": 15.7, "+0.2": 15.5}, "conductivity_over_the_bulk's_if_all_states_had_one_lifetime": 0.498}}, "density_of_states_at_the_chemical_potential_per_eV_and_atom_of_the_conductor": 0.605, "the_bulk's_density_of_states": 0.425, "work_function_eV": 4.55, "excess_energy_eV_per_atom": 0.392, "excess_energy_per_nominal_surface_J_m2": 1.65}}, "agreement_on_the_conductance_per_area": {"[111]": {"range_across_methods_as_percent_of_their_mean": 7, "it_is": "below the bulk's in every method"}}, "inside_the_wire": {"about": "In r²SCAN. The shares of the conductance along [111] weigh each state by its projections on the atoms' spheres, which favour d orbitals.", "a_bond_joins_atoms_of_the_ideal_cut_within_A": 2.97, "percent_of_the_bulk's_bonds_lost": 19, "mean_change_in_a_bond's_length_percent": -0.9, "widest_distance_across_between_nuclei_A": 11.5, "percent_of_atoms_that_lost_a_bond": 56, "percent_of_the_conductance_on_those": 56}, "structure_in_r²SCAN": {"repeat_A": [[4.9564, 0.0, 0.0]], "currents'_directions": {"[111]": [1.0, 0.0, 0.0]}, "atoms_A": [["Ni", 0.0, 5.7, 8.552], ["Al", 2.478, 5.7, 8.553], ["Ni", 1.655, 4.557, 10.532], ["Al", 4.132, 4.558, 10.532], ["Ni", 3.301, 6.843, 10.532], ["Al", 0.825, 6.842, 10.532], ["Ni", 3.3, 3.386, 8.537], ["Al", 0.822, 3.384, 8.535], ["Ni", 1.657, 8.014, 8.537], ["Al", 4.134, 8.016, 8.536], ["Ni", 1.702, 4.556, 6.572], ["Al", 4.16, 4.559, 6.564], ["Ni", 3.254, 6.844, 6.572], ["Al", 0.797, 6.841, 6.564], ["Ni", 0.0, 5.7, 12.545], ["Al", 2.478, 5.7, 12.547], ["Ni", -0.054, 2.269, 10.533], ["Al", 2.446, 2.265, 10.539], ["Ni", 0.054, 9.131, 10.533], ["Al", 2.51, 9.136, 10.539], ["Ni", 3.36, 3.413, 12.514], ["Al", 0.86, 3.406, 12.515], ["Ni", 1.596, 7.987, 12.514], ["Al", 4.096, 7.994, 12.515], ["Ni", 0.013, 2.272, 6.609], ["Al", 2.489, 2.112, 6.457], ["Ni", -0.014, 9.128, 6.61], ["Al", 2.467, 9.287, 6.457], ["Ni", 1.633, 1.161, 8.536], ["Al", 4.115, 0.948, 8.474], ["Ni", 3.324, 10.239, 8.536], ["Al", 0.842, 10.452, 8.474], ["Ni", 0.0, 5.7, 4.605], ["Al", 2.478, 5.7, 4.392], ["Ni", 1.673, 4.589, 14.474], ["Al", 4.147, 4.536, 14.687], ["Ni", 3.283, 6.811, 14.474], ["Al", 0.809, 6.864, 14.688], ["Ni", 3.369, 3.491, 4.708], ["Al", 0.846, 3.39, 4.569], ["Ni", 1.587, 7.908, 4.707], ["Al", 4.111, 8.01, 4.569], ["Ni", 1.657, 1.138, 12.507], ["Al", 4.134, 0.954, 12.613], ["Ni", 3.3, 10.262, 12.507], ["Al", 0.822, 10.446, 12.613], ["Ni", 3.24, 0.123, 10.542], ["Al", 0.807, -0.048, 10.525], ["Al", 4.149, 11.448, 10.525], ["Ni", 1.716, 11.277, 10.543], ["Ni", 0.069, 2.331, 14.368], ["Al", 2.499, 2.262, 14.525], ["Ni", -0.069, 9.068, 14.368], ["Al", 2.457, 9.139, 14.525]]}, "run_times": ["r²SCAN relaxation of a bulk crystal, in VASP, 2 runs (2 atoms): 11 to 27 s each on 16 vCPUs (AMD EPYC).", "r²SCAN bands of a bulk crystal, in VASP (2 atoms): 209 s on 16 vCPUs (AMD EPYC).", "PBEsol relaxation of a bulk crystal, in VASP, 2 runs (2 atoms): 7 to 8 s each on 16 vCPUs (AMD EPYC).", "PBEsol bands of a bulk crystal, in VASP (2 atoms): 84 s on 16 vCPUs (AMD EPYC).", "RPBE relaxation of a bulk crystal, in VASP, 2 runs (2 atoms): 8 to 10 s each on 16 vCPUs (AMD EPYC).", "RPBE bands of a bulk crystal, in VASP (2 atoms): 85 s on 16 vCPUs (AMD EPYC).", "PBEsol relaxation of a wire, in VASP, 2 runs (54 atoms): 1,534 to 1,662 s each on 32 vCPUs (AMD EPYC, Intel Xeon).", "r²SCAN relaxation of a wire, in VASP (54 atoms): 1,358 s on 32 vCPUs (AMD EPYC).", "r²SCAN single point of a wire, in VASP, 2 runs (54 atoms): 1,564 to 2,907 s each on 32 vCPUs (AMD EPYC).", "r²SCAN bands of a wire, in VASP (54 atoms): 3,111 s on 32 vCPUs (AMD EPYC).", "r²SCAN single point of a bulk crystal, in VASP (2 atoms): 45 s on 16 vCPUs (AMD EPYC).", "PBEsol bands of a wire, in VASP (54 atoms): 4,119 s on 32 vCPUs (AMD EPYC).", "PBEsol single point of a bulk crystal, in VASP (2 atoms): 23 s on 16 vCPUs (Intel Xeon).", "RPBE bands of a wire, in VASP (54 atoms): 3,444 s on 32 vCPUs (Intel Xeon).", "RPBE single point of a bulk crystal, in VASP (2 atoms): 45 s on 16 vCPUs (AMD EPYC)."]}